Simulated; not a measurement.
{"formula": "Co2(PO4)F", "space_group": "C2/c", "property": "dielectric response", "method": {"name": "r²SCAN+U (U = 2.3 eV on Co) finite displacements for the vibrations and the Born charges, by forces and Berry phases, and HSE06 perturbation theory for the electronic permittivity, at 0 K, in its magnetic order", "program": "dft", "known_error": "In our tests of this method on magnetic insulators in which HSE06 gave a value, most of them with a U, the electronic permittivity was typically 5% from the measured one (12 crystals, whose mean errors reached 10%), and the static one typically 7% (15, many measured at room temperature, whose mean errors reached 21%)."}, "notes": ["Perturbation theory here doesn't take r²SCAN with spin, so the electronic permittivity is HSE06's, on the same structure.", "The indices and the reflectance, at normal incidence, hold well below the gap and above the vibrations, and the polarisability is by Clausius and Mossotti's relation. A single permittivity is a mean over directions, and the single index and the reflectance follow from the mean electronic permittivity. The principal indices are listed lowest first, and the birefringence is their spread.", "Tensors have x along a and y in the plane of a and b, and a Born tensor is that of the atom at its site's listed position, with a row for each direction of the field. An element's sites are numbered in the structure's order.", "The listed frequencies are harmonic, at Γ and transverse, with each degenerate set given once, and a negative one is imaginary. Stability away from Γ wasn't calculated.", "The remaining notes are on the crystal's structure and ground state.", "In our tests on oxides, the gap in r²SCAN with a U missed measured ones by 0.5 eV on average, and was about as often too wide as too narrow.", "r²SCAN+U can choose the wrong magnetic order, or give one to a crystal that really has none."], "caution": "Some of these results are doubtful; see the notes after them.", "values": {"static_permittivity": null, "electronic_permittivity": 2.98, "ionic_permittivity": null, "refractive_index": 1.73, "principal_refractive_indices": [1.718, 1.725, 1.739], "birefringence": 0.02, "reflectance_below_the_gap": 0.071, "electronic_polarisability_Å3_per_formula_unit": 8.47, "static_permittivity_tensor": null, "electronic_permittivity_tensor": [[2.95, 0, 0], [0, 2.98, 0], [0, 0, 3.02]], "born_charges_e": [{"site": "Co1", "mean": 2.32, "tensor": [[2.36, 0.17, -0.07], [0.11, 2.2, 0.15], [-0.06, 0.11, 2.39]]}, {"site": "Co2", "mean": 2.36, "tensor": [[2.3, -0.11, -0.04], [-0.07, 2.48, 0.09], [0.06, 0.07, 2.29]]}, {"site": "P", "mean": 3.7, "tensor": [[3.7, -0.06, 0.11], [0.11, 3.51, 0.12], [-0.09, 0.12, 3.89]]}, {"site": "O1", "mean": -1.8, "tensor": [[-1.37, 0.21, -0.54], [0.12, -1.47, -0.36], [-0.51, -0.29, -2.57]]}, {"site": "O2", "mean": -1.79, "tensor": [[-1.7, 0.38, 0.38], [0.34, -2.22, -0.29], [0.43, -0.31, -1.44]]}, {"site": "O3", "mean": -1.77, "tensor": [[-1.15, 0.06, 0], [0.13, -2.2, -0.43], [-0.05, -0.49, -1.96]]}, {"site": "O4", "mean": -1.75, "tensor": [[-2.55, -0.34, 0.08], [-0.42, -1.21, -0.2], [0.15, -0.19, -1.5]]}, {"site": "F", "mean": -1.26, "tensor": [[-1.6, -0.27, 0.08], [-0.22, -1.09, 0.07], [0.08, 0.07, -1.1]]}], "infrared_active_frequencies_cm-1": [-80, 98, 99, 125, 129, 144, 159, 162, 166, 187, 193, 209, 213, 224, 228, 236, 245, 253, 257, 291, 296, 334, 336, 351, 354, 408, 420, 449, 449, 500, 514, 562, 587, 587, 600, 614, 623, 962, 968, 1001, 1002, 1014, 1018, 1060, 1063], "permittivity_that_each_adds": null, "other_optical_frequencies_cm-1": [96, 102, 119, 130, 132, 140, 161, 161, 168, 171, 181, 195, 198, 203, 207, 216, 232, 235, 253, 266, 268, 274, 295, 308, 314, 336, 362, 371, 417, 424, 425, 446, 472, 476, 567, 575, 599, 601, 615, 631, 977, 979, 1016, 1027, 1049, 1070, 1089, 1121], "highest_polar_longitudinal_frequency_cm-1": 1150}, "structure": {"cell": {"a": 13.042, "b": 6.408, "c": 9.776, "beta": 119.23}, "sites": [["Co", "8f", 0.0577, 0.2204, 0.0039], ["Co", "8f", 0.1547, 0.3987, 0.356], ["P", "8f", 0.1759, 0.0979, 0.8085], ["O", "8f", 0.0802, 0.0406, 0.6414], ["O", "8f", 0.1321, 0.2857, 0.8649], ["O", "8f", 0.1952, 0.0847, 0.421], ["O", "8f", 0.2109, 0.3449, 0.1941], ["F", "8f", 0.0094, 0.3937, 0.3874]], "relaxed_in": "r²SCAN+U (U = 2.3 eV on Co)", "starting_structure": "a calculated one from the Materials Project"}, "ground_state": {"method": "r²SCAN+U", "program": "dft", "energy_above_hull_meV_per_atom": 0, "magnetic_order": "antiferromagnetic"}, "notes_on_the_results": {"notes": ["The static permittivity is too unsure to count as a result. A vibration at Γ is imaginary, at 80i cm⁻¹, so in r²SCAN+U the crystal would distort, unless zero-point motion or heat holds it. The ions' response holds only at a minimum. Moving the atoms along the vibration at 80i cm⁻¹ would lower the space group to Cc. From the electrons and the real vibrations alone, the static permittivity would be 8.11 along b, and from 7.07 to 7.66 in the plane of a and c, with a mean of 7.61. That leaves out a polar vibration that came out imaginary or at zero, so a real crystal's value may be far higher for a field along that vibration's dipole.", "The lowest optical vibration's kinetic energy is 76% F and 17% Co, and the highest one's 60% O and 40% P.", "By site, the lowest vibration's kinetic energy is 76% F and 11% Co1.", "The structure's symmetry forbids piezoelectricity.", "For comparison, the crystal was relaxed again and calculated wholly in PBEsol, with a U of 3.32 eV on Co. Its volume there is 0.6% smaller. Its gap on the k-mesh is then 2.96 eV. That gives a mean electronic permittivity of 3.47 and no firm static one, with the lowest vibration at 75i cm⁻¹. That relaxation, and any run in PBEsol with phonons or Berry phases, count in this record's times, but not in its values."]}, "run_times": {"this_property": ["r²SCAN+U finite-difference Γ-point phonons with their ground state (32 atoms, 30 k-points, spin-polarised): 38 min on 16 vCPUs (AMD EPYC).", "r²SCAN+U single point with Berry-phase polarisation, 49 runs (32 atoms, 4×4×4 k-mesh, spin-polarised): 31 s to 1.9 min each on 16 vCPUs (AMD EPYC), summing to 58 min.", "HSE06 single point (32 atoms, 12 k-points, spin-polarised): 18 min on 16 vCPUs (AMD EPYC).", "HSE06 DFPT permittivity and Born charges with their ground state (32 atoms, 12 k-points, further k-points of its own for the field's response, spin-polarised): 8.1 min on 32 vCPUs (AMD EPYC).", "PBEsol+U single point, 3 runs (32 atoms, spin-polarised): from 10 s (30 k-points) to 49 s (120 k-points) on 16 vCPUs (AMD EPYC), summing to 78 s.", "PBEsol+U search for the lowest filling of the orbitals (32 atoms, 12 k-points, spin-polarised, light settings): 3.1 min on 4 vCPUs (AMD EPYC).", "PBEsol+U relaxation (32 atoms, 30 k-points, spin-polarised, 6 steps): 26 s on 16 vCPUs (AMD EPYC).", "PBEsol+U single point with band energies, 2 runs (32 atoms, 120 k-points, spin-polarised): 51 s (bands at 54 k-points) and 73 s (bands at 132 k-points) on 16 vCPUs (AMD EPYC).", "PBEsol+U DFPT Γ-point phonons, permittivity and Born charges with their ground state (32 atoms, 60 k-points, 96-point k-mesh for the field's response in a reduced basis, spin-polarised): 4.1 h on 16 vCPUs (AMD EPYC).", "Together these used 101 vCPU-hours."]}}